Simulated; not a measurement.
{"formula": "Ru2ZnAl3", "space_group": "P4/mmm", "property": "Bader charges", "method": {"name": "r²SCAN, with Bader's analysis of the density", "program": "our DFT code", "known_error": "In our tests on over 100 crystals, our DFT code's and VASP's mean charges of an element differed by 0.01 e in the median, and by about 0.3 e at most, in perchlorates, where our DFT code's match a calculation with all the electrons."}, "notes": ["Sites are numbered by element in the order of the structure's list, and are given only where an element's atoms differ by 0.05 e or more.", "A Bader charge is not an oxidation state: in a salt it's usually smaller, and in an alloy it also counts how the atoms share the space.", "Our own script averages the atoms' charges, and gives any maximum of the density on a bond between two like atoms of a non-metal or metalloid to those atoms.", "Electrons between the atoms, as in an electride, count as an atom's unless the density has a maximum there."], "structure": {"cell": {"a": 3.101, "c": 8.515}, "sites": [["Ru", "2g", 0, 0, 0.3243], ["Zn", "1a", 0, 0, 0], ["Al", "1d", 0.5, 0.5, 0.5], ["Al", "2h", 0.5, 0.5, 0.1791]], "relaxed_in": "r²SCAN", "starting_structure": "a calculated one from the Alexandria database"}, "values": {"mean_charges_e": {"Ru": -2.42, "Zn": -0.56, "Al": 1.8}, "charges_of_unlike_sites_e": {"Al1": 1.98, "Al2": 1.71}, "mean_basin_volumes_Å3": {"Ru": 23.3, "Zn": 15.8, "Al": 6.5}}, "ground_state": {"method": "r²SCAN", "program": "our DFT code", "energy_above_hull_meV_per_atom": 64, "magnetic_order": "none"}, "run_times": {"this_property": ["Our DFT code, r²SCAN single point with Bader charges (6 atoms, 968 k-points): 22 s on 4 vCPUs (AMD EPYC)."]}}